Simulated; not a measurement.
{"formula": "ZrTiBi", "space_group": "I4/mmm", "property": "plasma frequency and Fermi velocity", "method": {"name": "r²SCAN", "program": "The DFT code and BoltzTraP2 26.3.1", "known_error": "In our tests on 28 metals, its plasma frequencies missed the measured ones by 13% in the median and were mostly too high, most of all in the magnets Fe and FeSn, at 1.7 and 2.6 times the measured."}, "notes": ["BoltzTraP2 interpolated the bands from 968 irreducible k-points. The sums over the Fermi surface are at 300 K, without spin–orbit coupling, averaged over magnetic domains. The plasma frequency is Drude's, unscreened. All electrons are taken to have one mean free path λ, which isn't calculated. Correlations that make electrons heavier are left out.", "These are the figures of the magnetic order that is given, and can change much with that order."], "caution": "The crystal's structure or ground state is in some doubt; see the notes after the results.", "structure": {"cell": {"a": 4.101, "c": 15.692}, "sites": [["Zr", "4e", 0, 0, 0.1757], ["Ti", "4c", 0, 0.5, 0], ["Bi", "4e", 0, 0, 0.367]], "relaxed_in": "r²SCAN", "starting_structure": "a calculated one from the Open Quantum Materials Database"}, "values": {"plasma_frequency_eV": 2.41, "rms_fermi_velocity_1e5_m_per_s": 3.24, "resistivity_times_mean_free_path_1e-16_ohm_m2": 30.6, "lowest_plasma_frequency_eV": 1.62, "highest_plasma_frequency_eV": 2.72, "resistivity_times_mean_free_path_along_best_axis_1e-16_ohm_m2": 24.6, "resistivity_times_mean_free_path_along_worst_axis_1e-16_ohm_m2": 59.8}, "ground_state": {"method": "r²SCAN", "program": "dft", "energy_above_hull_meV_per_atom": 9, "magnetic_order": "antiferromagnetic"}, "notes_on_the_results": {"notes": ["The plasma frequency is 2.72 eV in the ab plane and 1.62 along c, with a root mean square of 2.41. On their own k-mesh, these sums have 0.47 states per eV and atom at the Fermi level.", "The resistivity times λ is 24.6 × 10⁻¹⁶ Ω m² in the ab plane and 59.8 along c, with a harmonic mean of 30.6.", "The remaining notes are on the crystal's structure and ground state.", "Only some starts reach its moments, and DFT often gives such a metal moments that the real one lacks, so this one's may not be real.", "In its magnetic order, a distortion strains the crystal by up to 0.4%, which is averaged out in the structure that is given."]}, "run_times": {"this_property": ["r²SCAN single point with band energies, 8 runs (12 atoms, 420 k-points, spin-polarised): from 32 s (bands at 60 k-points) to 92 s (bands at 484 k-points) on 16 vCPUs (AMD EPYC), summing to 7.8 min.", "BoltzTraP2, band interpolation and Boltzmann transport, 4 runs (12 atoms, 14 bands): from 3 s (60 irreducible k-points) to 7 s (968 irreducible k-points) on 4 vCPUs (Intel Xeon), summing to 17 s.", "Together these used 2.1 vCPU-hours."]}}